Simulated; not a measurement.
{"formula": "La2Pd4GeP3", "space_group": "P-4m2", "property": "relaxed structure and formation energy", "method": {"name": "r²SCAN", "program": "dft", "known_error": "On compounds other than oxides and halides in our tests, it missed measured formation enthalpies by 0.06 eV per atom and volumes by 1.6% on average. Its competing phases and elements may have used any of our builds. Put on one zero, their energies agreed within 0.13 meV per atom in nine of ten, but about one magnetic run in fifty ended in another state."}, "notes": ["A learned potential took the relaxation's first steps, and DFT finished it. No distortion of lower symmetry was looked for, except any that an order of spins or orbitals brings, so the crystal may be unstable against one.", "The hull is built from a list of measured and predicted phases of these elements, in the same method. Most of those were relaxed by a learned potential and then loosely by DFT, which in a few left the potential's cell as it was.", "In our tests the cohesive energies of 22 transition metals missed by 0.4 eV per atom on average, and a compound carries its elements' errors in proportion.", "The states at the Fermi level are averaged over about 0.1 eV.", "A label such as Pd1 counts that element's sites, in the structure's order.", "Our list of phases has no other structure of this formula, so none was compared."], "structure": {"cell": {"a": 4.293, "c": 9.941}, "sites": [["La", "2g", 0, 0.5, 0.2476], ["Pd", "1a", 0, 0, 0], ["Pd", "1b", 0.5, 0.5, 0], ["Pd", "2g", 0, 0.5, 0.6263], ["Ge", "1c", 0.5, 0.5, 0.5], ["P", "1d", 0, 0, 0.5], ["P", "2g", 0, 0.5, 0.8675]], "relaxed_in": "r²SCAN", "before_relaxation": {"source": "a calculated one from the Alexandria database", "space_group": "P-4m2", "cell": {"a": 4.294, "c": 10.036}, "sites": [["La", "2g", 0, 0.5, 0.2465], ["Pd", "1a", 0, 0, 0], ["Pd", "1b", 0.5, 0.5, 0], ["Pd", "2g", 0, 0.5, 0.6282], ["Ge", "1c", 0.5, 0.5, 0.5], ["P", "1d", 0, 0, 0.5], ["P", "2g", 0, 0.5, 0.8674]]}}, "values": {"formation_energy_eV_per_atom": -1.027, "energy_above_hull_meV_per_atom": 50, "cohesive_energy_eV_per_atom": 4.86, "band_gap_eV": 0.0, "states_at_fermi_level_per_eV_per_atom": 0.37, "unenhanced_sommerfeld_coefficient_mJ_per_K2_per_mol_of_atoms": 0.87, "density_g_per_cm3": 7.88, "volume_Å3_per_atom": 18.32, "magnetic_order": "none", "dimensions_of_bonding": 3, "is_polar": false, "nearest_neighbours_Å": {"Pd–P": 2.4, "Pd–Ge": 2.49, "La–P": 3.24}, "neighbours": {"La": "6 P (4 at 3.24 and 2 at 3.30 Å), 8 Pd (4 at 3.27 and 4 at 3.28 Å) and 2 Ge at 3.30 Å [LaP₆ trigonal prism; 1 more P at 3.78 Å]", "Pd1 and Pd2": "4 P at 2.52 Å, 4 Pd at 3.04 Å and 4 La at 3.27 Å [PdP₄ tetrahedron, angles 106 to 117°]", "Pd3": "3 P (1 at 2.40 and 2 at 2.49 Å), 2 Ge at 2.49 Å and 4 La at 3.28 Å", "Ge": "4 Pd at 2.49 Å, 4 P at 3.04 Å and 4 La at 3.30 Å", "P1": "4 Pd at 2.49 Å, 4 Ge at 3.04 Å and 4 La at 3.30 Å", "P2": "5 Pd (1 at 2.40 and 4 at 2.52 Å) and 4 La at 3.24 Å"}, "lowest_mixture_of_other_formulas": [{"formula": "La2Pd4P3", "space_group": "I-4m2", "share_of_atoms": 0.643, "formation_energy_eV_per_atom": -1.188, "structure_is_by_analogy": true}, {"formula": "PdGe", "space_group": "Pnma", "share_of_atoms": 0.2, "formation_energy_eV_per_atom": -0.418, "structure_is_from": "the Materials Project"}, {"formula": "LaP", "space_group": "Fm-3m", "share_of_atoms": 0.114, "formation_energy_eV_per_atom": -1.823, "structure_is_from": "the Materials Project"}, {"formula": "PdP2", "space_group": "C2/c", "share_of_atoms": 0.043, "formation_energy_eV_per_atom": -0.497, "structure_is_from": "the Materials Project"}], "energy_above_that_mixture_meV_per_atom": 50}, "notes_on_the_results": {"notes": ["Through its 6 P, La shares faces with 2 La, edges with 2 La, 9 Pd and 2 Ge, and corners with 8 La (La–P–La 125 to 139°), 10 Pd and 4 Ge. Through their 4 P, Pd1 and Pd2 each share edges with 4 La and 4 Pd, and corners with 8 La and 8 Pd (Pd–P–Pd 117 to 122°). Through its 3 P, Pd3 shares edges with 5 La and 2 Ge, and corners with 2 La, 10 Pd (Pd–P–Pd 105 to 122°) and 4 Ge. Through its 4 P, Ge shares edges with 4 La, 4 Pd and 4 Ge, and corners with 8 La, 8 Pd and 4 Ge (Ge–P–Ge 180°).", "The formation energy is relative to double hcp La, fcc Pd (ferromagnetic in r²SCAN, unlike the real metal; the moments lower that metal by about 10 meV per Pd atom), diamond Ge and black P (measured enthalpies usually start from red P or else from white P, which lies higher).", "No lower state came from starting with parallel spins."]}, "run_times": {"relaxation_and_ground_state": ["The learned potential PET-MAD, first guess at the structure, which DFT may not use (10 atoms): 16 s on 4 vCPUs (AMD EPYC).", "r²SCAN single point, 5 runs (10 atoms): from 13 s (192 k-points, light settings) to 30 s (192 k-points, spin-polarised, light settings) on 4 vCPUs (Intel Xeon), summing to 2.0 min.", "r²SCAN relaxation (10 atoms, 196 k-points, 5 steps): 39 s on 4 vCPUs (Intel Xeon).", "r²SCAN single point with band energies (10 atoms, 256 k-points, bands at 126 k-points): 11 s on 16 vCPUs (Intel Xeon).", "Together these used 15 vCPU-minutes."]}}